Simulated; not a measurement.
{"formula": "CuB2S4O16", "space_group": "P-1", "property": "refractive index and optical absorption", "method": {"name": "r²SCAN by independent particles, moved to HSE06's gap, without excitons, local fields, phonons or spin–orbit coupling", "program": "dft", "known_error": "We have no test on magnets, and in our tests on 54 other crystals with direct gaps over 1.2 eV, it missed the refractive index measured below the gap by 3% on average."}, "notes": ["The onsets share the error of HSE06's gap. In our tests on nine magnetic oxides of copper, HSE06's gap was always wider than the measured one, by 1.4 eV on average.", "Coordinates of k are in the reciprocal axes of the conventional cell.", "The remaining notes are on the crystal's structure and ground state.", "r²SCAN can choose the wrong magnetic order, or give one to a crystal that really has none."], "caution": "Some of these results are doubtful; see the notes after them.", "values": {"refractive_index_at_long_wavelengths": 1.57, "electronic_permittivity": 2.47, "refractive_index_at_589_nm": 1.58, "refractive_index_at_589_nm_by_polarisation": {"at 54° from c": 1.56, "at 18° from b": 1.58, "at 38° from c": 1.6}, "birefringence_at_long_wavelengths": 0.034, "birefringence_at_589_nm": 0.038, "abbe_number": 77, "onset_of_direct_absorption_at_1_per_μm_eV": 5.07, "onset_above_band_gap_eV": 0.63, "onset_of_direct_absorption_at_10_per_μm_eV": 6.29, "direct_absorption_at_589_nm_per_μm": 0, "efficiency_of_an_ideal_solar_cell_0.5_μm_thick_by_direct_absorption_percent": 0.0}, "structure": {"cell": {"a": 5.309, "b": 7.207, "c": 7.932, "alpha": 73.2, "beta": 70.86, "gamma": 85.66}, "sites": [["Cu", "1a", 0, 0, 0], ["B", "2i", 0.0985, 0.2752, 0.4644], ["S", "2i", 0.0918, 0.4208, 0.7501], ["S", "2i", 0.2815, 0.9918, 0.2945], ["O", "2i", 0.0909, 0.0721, 0.1967], ["O", "2i", 0.0818, 0.7349, 0.1046], ["O", "2i", 0.1076, 0.4229, 0.2923], ["O", "2i", 0.1795, 0.7942, 0.4336], ["O", "2i", 0.215, 0.3554, 0.5731], ["O", "2i", 0.282, 0.1203, 0.4174], ["O", "2i", 0.299, 0.4906, 0.7921], ["O", "2i", 0.4522, 0.033, 0.8125]], "relaxed_in": "r²SCAN", "starting_structure": "a measured one from the Crystallography Open Database"}, "ground_state": {"method": "r²SCAN", "program": "dft", "energy_above_hull_meV_per_atom": 0, "magnetic_order": "ferromagnetic", "kind_of_order_is_decided_in_this_method": false}, "notes_on_the_results": {"notes": ["Every transition is moved up by 2.75 eV, which makes the least direct gap 4.46 eV, as in HSE06. That is also its band gap, to within 0.02 eV.", "The transition across r²SCAN's least direct gap, at the zone-boundary point k = (0.5, 0, 0.5), is forbidden or nearly so: its Kane energy 2|p|²/m is under 0.01 eV. No transition at that point up to 3.0 eV higher has a mean Kane energy of 1 eV.", "Direct absorption that is under 1 per μm, but can still matter in a thick piece, begins at the least direct gap of 4.46 eV.", "Some polarisation reaches 1 per μm at 4.52 eV, and each has done so by 10.00 eV. But they don't all reach it at once until 10.32 eV.", "Up to 11 eV, the mean ε₂, smoothed, has peaks of 0.38 at 5.6 eV, 0.43 at 6.3 eV and 0.29 at 7.4 eV.", "The shift exceeds the gap that it corrects, so the strength of the absorption near the edge is uncertain. Where that absorption is strong, the index is uncertain too, even at long wavelengths. In a magnet one shift for all transitions is crude, and those within an ion's own shell, which colour many such crystals, are missing.", "The remaining notes are on the crystal's structure and ground state.", "The magnetic order is undecided, since the lowest states are too close to rank with confidence.", "Without a U, the gap in r²SCAN of a compound with moments on an open d shell can be several times too narrow."]}, "run_times": {"this_property": ["HSE06 single point with band energies (23 atoms, 36 k-points, bands at 2 k-points, spin-polarised): 2.7 min on 16 vCPUs (AMD EPYC).", "r²SCAN single point with independent-particle optics, 2 runs (23 atoms, 168 k-points, spin-polarised): 46 s (1 k-point for the optics, 32 empty bands) and 38 min (63 empty bands) on 16 vCPUs (AMD EPYC).", "Together these used 11 vCPU-hours."]}}